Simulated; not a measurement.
{"formula": "CuZn6Al2", "space_group": "C2/m", "property": "orbital make-up of the electronic states", "method": {"name": "r²SCAN, with Löwdin's projections of the states", "program": "our DFT code", "known_error": "In our tests on 61 crystals, our DFT code and VASP agreed within 0.05 eV on a centre and 1 point on a share nine times in ten, but another choice of orbitals often changes a share by 10 to 60% of itself, and typically moves a centre by 0.1 eV, or by 0.3 for an early metal's d and 0.7 for a metal's p."}, "notes": ["Our DFT code projects the states on free atoms' orbitals, made orthogonal by Löwdin's method, and our own script averages over energy, so counts and shares are approximate.", "A shell's centre is the mean energy of the middle 80% of its filled states, over all its element's atoms, and its marks are the means around their 10% and 90% points. Its count includes its share of the bonds, so a formally empty shell has one too.", "In our tests against measurement (in arXiv:1505.05245 and arXiv:2007.11150), r²SCAN put the d states of Zn and Cd 1.6 to 3.2 eV too high.", "Energies are from the Fermi level, and states are counted down to −12 eV, or −17 for Zn 3d and Al 3p. A shell may have gaps between its marks, so its centre is a mean and needn't be a level. Weight in a distant band can pull a mark far out, and the centre too.", "Densities of states are of both spins, and are converged to about 5%, except beside narrow peaks and in dips. Those at the Fermi level are averaged over about 0.1 eV, so beside a steep edge they take in its tail."], "caution": "Some of these results are doubtful; see the notes after them.", "values": {"filled_shells": {"Cu 3d": {"electrons_per_atom": 9.7, "centre_eV": -4.05, "lower_mark_eV": -5.1, "upper_mark_eV": -3.1}, "Zn 3d": {"electrons_per_atom": 10.0, "centre_eV": -7.91, "lower_mark_eV": -8.5, "upper_mark_eV": -7.4}, "Al 3p": {"electrons_per_atom": 3.1, "centre_eV": -4.3, "lower_mark_eV": -8.6, "upper_mark_eV": -1.1}}, "states_at_the_fermi_level_per_eV_per_atom": 0.24, "mean_states_per_eV_per_atom_in_ranges_from_the_fermi_level": {"−1.5 to 0 eV": 0.26, "−0.3 to 0 eV": 0.22, "0 to 0.3 eV": 0.26, "0 to 1.5 eV": 0.3}, "shares_at_the_fermi_level_percent": {"Al 3p": 21, "Cu 3d": 3, "Zn 3d": 2, "the rest": 74}, "states_at_the_fermi_level_per_eV_per_atom_of_its_element": {"Cu 3d": 0.067, "Zn 3d": 0.007, "Al 3p": 0.23}}, "structure": {"cell": {"a": 12.861, "b": 2.6, "c": 8.275, "beta": 98.17}, "sites": [["Cu", "2a", 0, 0, 0], ["Zn", "4i", 0.104, 0, 0.5715], ["Zn", "4i", 0.228, 0, 0.3112], ["Zn", "4i", 0.3311, 0, 0.977], ["Al", "4i", 0.4652, 0, 0.7325]], "relaxed_in": "r²SCAN", "starting_structure": "a calculated one from the Alexandria database"}, "ground_state": {"method": "r²SCAN", "program": "our DFT code", "energy_above_hull_meV_per_atom": 80, "magnetic_order": "none"}, "notes_on_the_results": {"notes": ["Within 1.5 eV of the Fermi level the density of states, per eV and atom and averaged over about 0.1 eV, is highest (0.34) at +1.30 eV. Within 1.5 eV of the Fermi level it is lowest (0.22) at −0.20 eV.", "The rest of the states lies in shells that aren't named, such as most elements' outer s, or in no orbital, as between the atoms. At the Fermi level it is so large that the named shells are a poor description. Most metals' empty p shells aren't projected on, so their neighbours' counts and shares take in part of that weight.", "The remaining notes are on the crystal's structure and ground state.", "The crystal's relaxation began in space group P-1 with 9 atoms in the primitive cell, and ended within 0.03 Å of the higher symmetry of space group C2/m.", "Started from a learned potential's guess instead, DFT relaxes the crystal into another form, with space group C2/m and 14.81 Å³ per atom, which is 4 meV per atom lower."]}, "run_times": {"this_property": ["Our DFT code, r²SCAN single point with density of states (9 atoms, 420 k-points, 2,288-point k-mesh for the density of states): 79 s on 16 vCPUs (Intel Xeon)."]}}